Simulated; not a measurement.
{"formula": "Cu3AsSe4", "space_group": "Pmn2_1", "property": "orbital make-up of the electronic states", "method": {"name": "r²SCAN, with Löwdin's projections of the states", "program": "our DFT code", "known_error": "In our tests on 61 crystals, our DFT code and VASP agreed within 0.05 eV on a centre and 1 point on a share nine times in ten, but another choice of orbitals often changes a share by 10 to 60% of itself, and typically moves a centre by 0.1 eV, or by 0.3 for an early metal's d and 0.7 for a metal's p."}, "notes": ["Our DFT code projects the states on free atoms' orbitals, made orthogonal by Löwdin's method, and our own script averages over energy, so counts and shares are approximate.", "A shell's centre is the mean energy of the middle 80% of its filled states, over all its element's atoms, and its marks are the means around their 10% and 90% points. Its count includes its share of the bonds, so a formally empty shell has one too.", "Energies are from the Fermi level, and states are counted down to −12 eV, or −17 for As 4s, As 4p and Se 4p. A shell may have gaps between its marks, so its centre is a mean and needn't be a level. Weight in a distant band can pull a mark far out, and the centre too.", "Densities of states are of both spins, and are converged to about 5%, except beside narrow peaks and in dips. Those at the Fermi level are averaged over about 0.1 eV, so beside a steep edge they take in its tail.", "The rest of the states lies in shells that aren't named, such as most elements' outer s, or in no orbital, as between the atoms. Most metals' empty p shells aren't projected on, so their neighbours' counts and shares take in part of that weight.", "These states are calculated without spin–orbit coupling, which would split Se 4p.", "The remaining notes are on the crystal's structure and ground state.", "r²SCAN puts Cu's and Ag's filled d levels too high, so such a compound's gap is typically 0.6 to 1.1 eV too narrow, and can close."], "values": {"filled_shells": {"Cu 3d": {"electrons_per_atom": 9.7, "centre_eV": -2.42, "lower_mark_eV": -4.1, "upper_mark_eV": -1.2}, "As 4s": {"electrons_per_atom": 1.7, "centre_eV": -12.64, "lower_mark_eV": -15.8, "upper_mark_eV": -6.9}, "As 4p": {"electrons_per_atom": 2.9, "centre_eV": null, "lower_mark_eV": null, "upper_mark_eV": -1.9}, "Se 4p": {"electrons_per_atom": 4.6, "centre_eV": -3.98, "lower_mark_eV": -6.2, "upper_mark_eV": -0.9}}, "states_at_the_fermi_level_per_eV_per_atom": 0.17, "mean_states_per_eV_per_atom_in_ranges_from_the_fermi_level": {"−1.5 to 0 eV": 0.7, "−0.3 to 0 eV": 0.18, "0 to 0.3 eV": 0.27, "0 to 1.5 eV": 0.17}, "shares_at_the_fermi_level_percent": {"Se 4p": 58, "Cu 3d": 27, "As 4s": 9, "As 4p": 1, "the rest": 5}, "states_at_the_fermi_level_per_eV_per_atom_of_its_element": {"Cu 3d": 0.12, "As 4s": 0.12, "As 4p": 0.018, "Se 4p": 0.2}}, "structure": {"cell": {"a": 7.813, "b": 6.764, "c": 6.46}, "sites": [["Cu", "2a", 0, 0.1611, 0], ["Cu", "4b", 0.2488, 0.3274, 0.493], ["As", "2a", 0, 0.8319, 0.4982], ["Se", "2a", 0, 0.1662, 0.6277], ["Se", "2a", 0, 0.8267, 0.1218], ["Se", "4b", 0.2468, 0.3404, 0.1235]], "relaxed_in": "r²SCAN", "starting_structure": "a calculated one from the Open Quantum Materials Database"}, "ground_state": {"method": "r²SCAN", "program": "our DFT code", "energy_above_hull_meV_per_atom": 8, "magnetic_order": "none"}, "notes_on_the_results": {"notes": ["Part of As 4p lies far down, among the s bands, which pull its lower mark down to −13.4 eV, and can pull its centre too, which comes out at −5.97 eV, so neither is given as a value.", "Within 1.5 eV of the Fermi level the density of states, per eV and atom and averaged over about 0.1 eV, is highest (1.17) at −1.25 eV. It stays above half of that from −2.88 to −0.53 eV, which reaches beyond those 1.5 eV. Unaveraged, it is under 0.002, as in a gap or a very light band, from about +0.62 to +1.57 eV.", "The remaining notes are on the crystal's structure and ground state.", "The crystal lies 8 meV per atom above another structure of this formula, one from the Materials Project in space group I-42m."]}, "run_times": {"this_property": ["Our DFT code, r²SCAN single point with density of states (16 atoms, 180 k-points, 900-point k-mesh for the density of states): 2.0 min on 16 vCPUs (AMD EPYC)."]}}